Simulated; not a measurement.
{"material": "amorphous SiO₂/largely crystalline HfO₂ with an oxide layer of 50% B and 50% Sc", "family": "dipole layers between amorphous silica and largely crystalline hafnia", "design": {"dopant": "B", "codopant": "Sc", "share": 50}, "added_cations_1e14_per_cm2": {"B": 3.63, "Sc": 3.63}, "method": "Learned potentials made this structure. NEP89 quenched the two films, and PET-MAD relaxed them, and then, with every mass set to 25 u, melted the middle of the stack at 5000 K, held it at 3200 K for 4.5 ps, cooled it to 1400 K in 9 ps and then to 100 K, and relaxed it. r²SCAN at 500 eV (PAW, Γ point, dipole correction) then relaxed it for up to 12 steps, towards 0.12 eV/Å. Atoms tagged 0 stayed where the potentials put them, and those tagged 2 moved as one body. The undoped stacks' and crystalline oxides' values were calculated beforehand in the DFT code, with the same PAW files. A threshold shift is the vacuum step of a blank, which is the same stack with a layer of HfO₂, less this stack's.", "check_against_measurements": "This method missed its check: for six elements, differences between mean shifts were 0.32 V off, where 0.25 was allowed and predicting no change gives 0.44. That supports a large change's direction, and not its size. The other quantities are unchecked. No measured shift was compared for B. Measured with Sc alone, in other stacks: −0.05 V for a whole film of its oxide, with fixed charge taken out (Adachi et al., ECS Transactions 11(4), 157, 2007).", "limits": "There is no silicon channel, gate metal or fixed charge, and the layer was put at the interface by hand. The potentials have no explicit long-range electrostatics. PET-MAD's energies favour large dipoles more than r²SCAN's do, so it probably exaggerates differences between layers. The slab's free faces can set its gap. The melt's height is fixed by an assumed volume for each oxide, which the added thickness mostly repeats.", "note": "This is one small glass. Its step scatters from glass to glass by 0.6 to 1.2 V, depending on the layer, so only the mean of many is a prediction. A state's shares are as the DFT code divides it among the atoms, and another division would give other shares.", "zero_of_the_shifts": "The blank only adds HfO₂ to HfO₂, which should shift nothing, yet its vacuum step lies 0.26 ± 0.05 V from that of the stack with no layer, for an unknown cause. So the zero of these shifts is unsure by about that much, and those from the blank were mostly more negative than the measured ones. This layer's mean shift is negative from the blank and positive from the stack with no layer, so the calculation doesn't show which way it moves a threshold.", "threshold_shift_of_all_cells_V": {"mean": -0.208, "standard_error": 0.075, "cells": 126, "mean_from_the_stack_with_no_layer": 0.061}, "r2SCAN": {"vacuum_step_hafnia_less_silica_eV": -2.022, "slab_gap_eV": 3.729, "highest_filled_state_shares": {"O": 0.95, "Si": 0.04, "Hf": 0.0, "Sc": 0.01, "B": 0.0}, "lowest_empty_state_shares": {"O": 0.4, "Si": 0.0, "Hf": 0.6, "Sc": 0.0, "B": 0.0}, "threshold_shift_V": 0.639, "largest_force_left_eV_per_angstrom": 0.101, "dopants": {"B": {"effective_coordination_number": 2.74, "oxygen_bond_angstrom": 1.349, "share_of_its_oxygens_on_Si": 0.18, "share_of_its_oxygens_on_Hf": 0.45}, "Sc": {"effective_coordination_number": 4.56, "oxygen_bond_angstrom": 2.059, "share_of_its_oxygens_on_Si": 0.41, "share_of_its_oxygens_on_Hf": 0.35}}, "Si_O_Si_bridges": 43, "oxygens_on_one_Si": 10, "O_O_bonds": 0}, "structure_from_the_learned_potentials": {"cell_angstrom": [10.5, 10.5, 29.0], "elements": "O O O O O O O O Si O Si O O O Si O Si O O Si O Si O O Si Si Si O O O Si O O O Si O Si O O O Si O O O O O O O O Si Si Si Si O Si O O O O Si O O Si O Si O Si O O O Si Si Hf O O Hf Hf O O O O Hf O O O O O Hf O Hf O O O O Hf O O Hf O Hf O Hf O O O O O O Hf O O O O Hf Hf Hf O Hf O O Hf O O O Hf O Hf O O O Hf Hf O O Hf O Hf O O O Hf O Hf O O Sc Sc O O O O O O B O O B O Sc O Sc B B O", "tags": "00101010110110110010100000011110010101010110100010100010111100111010101121212222121221211112112121121212221122221211212211212212212211211112121111111111111111111111", "positions_angstrom": [[5.346, 7.885, 5.656], [6.791, 5.822, 6.057], [6.564, 8.861, 9.74], [0.037, 2.566, 6.872], [6.304, 4.838, 12.539], [3.437, 4.273, 8.291], [8.816, 5.04, 12.345], [1.665, 0.792, 5.904], [3.828, 7.328, 11.519], [6.501, 1.096, 10.354], [1.586, 2.216, 6.666], [7.389, 5.297, 10.16], [0.126, 8.921, 11.227], [2.336, 8.826, 7.403], [7.266, 10.38, 9.581], [2.124, 2.944, 10.512], [7.77, 0.373, 6.505], [4.191, 5.452, 6.033], [5.961, 6.647, 14.55], [1.474, 7.513, 7.879], [4.93, 3.144, 11.441], [8.383, 5.905, 6.326], [7.542, 0.557, 8.1], [5.347, 9.317, 7.853], [9.937, 8.491, 6.116], [5.214, 8.133, 8.967], [2.143, 9.734, 6.042], [0.462, 3.633, 12.226], [4.043, 5.711, 11.407], [4.088, 7.968, 10.052], [9.831, 10.317, 11.448], [5.153, 6.782, 8.052], [8.458, 3.424, 8.192], [2.109, 1.749, 13.083], [2.932, 2.97, 9.106], [4.775, 8.016, 12.596], [5.375, 6.476, 6.455], [6.455, 9.241, 13.949], [8.534, 5.994, 7.952], [2.361, 7.822, 11.901], [9.028, 3.075, 6.694], [4.478, 0.617, 11.762], [9.879, 4.627, 9.947], [8.937, 9.77, 6.206], [0.414, 6.285, 11.645], [9.098, 7.178, 5.58], [3.725, 9.862, 5.6], [1.899, 6.135, 7.099], [8.709, 10.297, 10.302], [8.52, 4.809, 9.062], [7.46, 5.658, 11.764], [2.922, 4.879, 6.86], [5.168, 9.394, 6.224], [10.449, 7.977, 7.571], [6.155, 7.714, 13.388], [0.84, 8.941, 5.337], [7.233, 7.198, 12.228], [0.34, 1.091, 11.258], [9.167, 10.346, 12.932], [1.276, 2.306, 11.79], [6.382, 10.398, 5.791], [2.355, 1.893, 8.053], [1.035, 7.622, 11.017], [4.286, 2.066, 9.352], [8.089, 6.073, 16.563], [8.192, 1.866, 5.997], [5.035, 1.7, 10.713], [2.261, 3.598, 6.068], [1.473, 7.316, 9.477], [8.988, 4.465, 5.842], [10.195, 4.861, 11.536], [4.692, 4.48, 12.273], [3.921, 2.41, 23.238], [8.723, 10.472, 15.295], [2.632, 4.163, 23.608], [5.455, 7.539, 18.106], [1.256, 4.162, 22.138], [0.134, 9.412, 21.841], [7.913, 5.905, 21.647], [7.908, 9.407, 21.646], [5.54, 3.324, 16.281], [3.918, 9.41, 23.238], [6.909, 5.875, 17.819], [5.387, 5.911, 21.84], [5.072, 7.66, 23.659], [9.319, 4.199, 19.624], [2.66, 9.41, 21.655], [5.454, 4.017, 18.37], [4.405, 5.794, 17.949], [0.296, 4.165, 18.053], [6.904, 2.438, 18.298], [7.878, 7.659, 23.599], [6.653, 0.522, 20.051], [3.982, 4.204, 19.814], [1.255, 7.663, 22.139], [4.372, 2.249, 18.483], [2.627, 0.66, 23.609], [2.592, 9.378, 19.5], [1.432, 7.651, 19.949], [3.924, 5.91, 23.236], [9.248, 0.454, 19.488], [6.507, 4.162, 22.133], [5.887, 0.857, 16.224], [10.318, 7.663, 23.663], [5.074, 4.161, 23.66], [2.63, 7.663, 23.611], [9.523, 2.482, 17.702], [6.05, 2.168, 14.274], [9.166, 9.41, 23.23], [2.663, 5.914, 21.654], [0.136, 2.413, 21.842], [5.382, 9.412, 21.843], [6.701, 4.407, 19.973], [9.168, 2.411, 23.231], [5.696, 0.756, 18.275], [10.466, 2.174, 15.909], [5.07, 0.662, 23.662], [2.656, 2.52, 19.512], [7.876, 0.663, 23.595], [10.316, 0.661, 23.659], [0.365, 7.503, 18.045], [6.836, 9.452, 17.983], [7.879, 4.164, 23.608], [6.749, 7.574, 19.931], [6.499, 0.662, 22.13], [7.91, 2.419, 21.647], [8.076, 9.408, 19.606], [0.139, 5.913, 21.846], [10.321, 4.16, 23.661], [1.808, 0.675, 20.022], [1.253, 0.662, 22.137], [9.168, 5.909, 23.233], [2.261, 8.509, 14.9], [9.281, 7.783, 19.294], [6.502, 7.662, 22.129], [3.982, 7.769, 19.476], [2.944, 5.904, 19.514], [1.605, 2.647, 17.888], [1.659, 9.033, 17.701], [2.662, 2.408, 21.656], [8.129, 5.874, 19.556], [5.384, 2.412, 21.842], [8.474, 2.297, 19.458], [1.474, 4.212, 19.977], [3.931, 10.24, 18.285], [3.256, 9.703, 16.276], [6.008, 4.646, 14.66], [4.836, 8.532, 16.512], [3.58, 0.421, 14.521], [0.203, 7.518, 15.932], [7.861, 4.93, 15.522], [0.368, 4.011, 16.026], [1.536, 5.904, 18.019], [9.121, 0.566, 14.119], [4.188, 4.366, 13.759], [7.974, 7.643, 16.274], [2.387, 1.102, 14.277], [9.534, 1.862, 14.186], [7.18, 9.391, 15.853], [9.381, 5.861, 17.633], [5.278, 0.432, 13.479], [5.832, 2.137, 15.613], [1.214, 7.992, 15.348], [1.565, 1.036, 15.369]]}, "structure_after_r2SCAN": {"cell_angstrom": [10.5, 10.5, 29.0], "elements": "O O O O O O O O Si O Si O O O Si O Si O O Si O Si O O Si Si Si O O O Si O O O Si O Si O O O Si O O O O O O O O Si Si Si Si O Si O O O O Si O O Si O Si O Si O O O Si Si Hf O O Hf Hf O O O O Hf O O O O O Hf O Hf O O O O Hf O O Hf O Hf O Hf O O O O O O Hf O O O O Hf Hf Hf O Hf O O Hf O O O Hf O Hf O O O Hf Hf O O Hf O Hf O O O Hf O Hf O O Sc Sc O O O O O O B O O B O Sc O Sc B B O", "tags": "00101010110110110010100000011110010101010110100010100010111100111010101121212222121221211112112121121212221122221211212211212212212211211112121111111111111111111111", "positions_angstrom": [[5.346, 7.885, 5.656], [6.791, 5.822, 6.057], [6.569, 8.862, 9.741], [0.037, 2.566, 6.872], [6.32, 4.853, 12.518], [3.437, 4.273, 8.291], [8.826, 5.031, 12.326], [1.665, 0.792, 5.904], [3.848, 7.327, 11.51], [6.514, 1.09, 10.367], [1.586, 2.216, 6.666], [7.386, 5.287, 10.149], [0.181, 8.932, 11.179], [2.336, 8.826, 7.403], [7.277, 10.377, 9.579], [2.152, 2.953, 10.518], [7.77, 0.373, 6.505], [4.191, 5.452, 6.033], [6.026, 6.698, 14.524], [1.474, 7.513, 7.879], [4.954, 3.138, 11.444], [8.383, 5.905, 6.326], [7.542, 0.557, 8.1], [5.347, 9.317, 7.853], [9.937, 8.491, 6.116], [5.214, 8.133, 8.967], [2.143, 9.734, 6.042], [0.487, 3.646, 12.207], [4.073, 5.717, 11.388], [4.088, 7.984, 10.05], [9.876, 10.314, 11.415], [5.153, 6.782, 8.052], [8.458, 3.424, 8.192], [2.15, 1.767, 13.058], [2.932, 2.97, 9.106], [4.813, 8.024, 12.57], [5.375, 6.476, 6.455], [6.533, 9.274, 13.875], [8.534, 5.994, 7.952], [2.381, 7.799, 11.905], [9.028, 3.075, 6.694], [4.468, 0.623, 11.723], [9.888, 4.642, 9.937], [8.937, 9.77, 6.206], [0.411, 6.3, 11.645], [9.098, 7.178, 5.58], [3.725, 9.862, 5.6], [1.899, 6.135, 7.099], [8.721, 10.306, 10.307], [8.52, 4.809, 9.062], [7.48, 5.66, 11.741], [2.922, 4.879, 6.86], [5.168, 9.394, 6.224], [10.449, 7.977, 7.571], [6.205, 7.743, 13.34], [0.84, 8.941, 5.337], [7.272, 7.207, 12.189], [0.371, 1.098, 11.234], [9.25, 10.308, 12.916], [1.295, 2.313, 11.778], [6.382, 10.398, 5.791], [2.355, 1.893, 8.053], [1.065, 7.613, 11.004], [4.309, 2.087, 9.326], [8.184, 6.104, 16.477], [8.192, 1.866, 5.997], [5.042, 1.709, 10.684], [2.261, 3.598, 6.068], [1.497, 7.29, 9.472], [8.988, 4.465, 5.842], [10.21, 4.87, 11.524], [4.711, 4.485, 12.254], [4.021, 2.456, 23.14], [8.84, 10.512, 15.279], [2.732, 4.209, 23.51], [5.553, 7.585, 18.028], [1.356, 4.208, 22.04], [0.234, 9.458, 21.743], [8.014, 5.951, 21.549], [8.008, 9.453, 21.549], [5.605, 3.35, 16.221], [4.018, 9.456, 23.14], [7.015, 5.927, 17.737], [5.487, 5.957, 21.742], [5.172, 7.706, 23.561], [9.402, 4.226, 19.526], [2.76, 9.456, 21.557], [5.54, 4.05, 18.299], [4.508, 5.839, 17.872], [0.387, 4.18, 17.952], [7.008, 2.473, 18.204], [7.978, 7.705, 23.501], [6.755, 0.565, 19.954], [4.061, 4.254, 19.723], [1.355, 7.709, 22.042], [4.493, 2.275, 18.463], [2.727, 0.706, 23.511], [2.673, 9.424, 19.388], [1.517, 7.694, 19.846], [4.024, 5.956, 23.138], [9.35, 0.479, 19.421], [6.607, 4.208, 22.035], [5.982, 0.903, 16.131], [10.418, 7.709, 23.565], [5.174, 4.207, 23.562], [2.73, 7.709, 23.513], [9.641, 2.47, 17.639], [6.128, 2.233, 14.192], [9.266, 9.456, 23.132], [2.764, 5.96, 21.556], [0.236, 2.458, 21.744], [5.482, 9.458, 21.745], [6.787, 4.454, 19.886], [9.268, 2.457, 23.133], [5.796, 0.791, 18.173], [10.557, 2.154, 15.841], [5.17, 0.707, 23.564], [2.746, 2.558, 19.418], [7.977, 0.709, 23.498], [10.417, 0.707, 23.562], [0.457, 7.529, 17.94], [6.934, 9.489, 17.891], [7.98, 4.21, 23.51], [6.841, 7.62, 19.844], [6.6, 0.708, 22.032], [8.01, 2.465, 21.549], [8.178, 9.441, 19.515], [0.239, 5.959, 21.749], [10.421, 4.206, 23.564], [1.899, 0.718, 19.928], [1.353, 0.708, 22.04], [9.268, 5.955, 23.135], [2.389, 8.492, 14.823], [9.372, 7.812, 19.198], [6.602, 7.708, 22.032], [4.067, 7.82, 19.378], [3.033, 5.952, 19.408], [1.727, 2.685, 17.782], [1.746, 9.066, 17.592], [2.762, 2.454, 21.558], [8.231, 5.905, 19.462], [5.484, 2.458, 21.744], [8.562, 2.319, 19.372], [1.56, 4.243, 19.884], [4.017, 10.291, 18.19], [3.346, 9.732, 16.18], [6.044, 4.695, 14.627], [4.94, 8.578, 16.437], [3.683, 0.457, 14.45], [0.324, 7.493, 15.828], [7.921, 4.953, 15.452], [0.433, 3.996, 15.937], [1.619, 5.933, 17.929], [9.234, 0.563, 14.074], [4.214, 4.394, 13.746], [8.091, 7.676, 16.196], [2.468, 1.104, 14.22], [9.657, 1.856, 14.103], [7.282, 9.413, 15.775], [9.478, 5.883, 17.539], [5.374, 0.482, 13.391], [5.915, 2.182, 15.53], [1.344, 7.955, 15.246], [1.656, 0.989, 15.323]]}, "run_times": ["melt and quench of 2 cells with the learned potential PET-MAD, 64 runs (164 atoms): 2,344 to 6,112 s each on 4 vCPUs (AMD EPYC, Intel Xeon).", "r²SCAN relaxation, 128 runs (164 atoms): 100 to 1,274 s each on 16 vCPUs (AMD EPYC, Intel Xeon).", "HSE06 single point, 4 runs (164 atoms): 484 to 896 s each on 16 vCPUs (AMD EPYC, Intel Xeon)."]}